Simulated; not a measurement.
{"formula": "NdN", "space_group": "Fm-3m", "property": "the gap in a hybrid whose exact exchange follows the crystal's screening at every distance", "method": {"name": "a range-separated dielectric-dependent hybrid, starting from the crystal as relaxed in r²SCAN", "program": "dft", "run_in": "DD-RSH-CAM", "in_general": "DD-RSH-CAM (Chen et al., 2018, Phys. Rev. Materials 2, 073803) has full exact exchange at short range, and at long range a share 1/ε∞, by r²SCAN. Elements beyond Ni bring spin–orbit coupling, except beside some lanthanides. Zero-point motion is omitted. On 37 semiconductors without O or Cu, at measured cells, its mean error was 0.16 eV, and plain HSE06's 0.22. Many oxides' gaps are 0.5 to 1 eV too wide. The DFT code gives the permittivity, the screening and the levels. Our own scripts fit the range, and find the band edges, taking levels between the k-mesh's points from a like hybrid of shorter range.", "caveats": ["Our PAW files hold the 4f electrons of Nd in the core, as those of a trivalent ion, so its 4f moments and levels are left out unless a method treats that shell by name."]}, "notes": ["The DFT code calculated the crystal as relaxed in r²SCAN, with no atom moved, and made its orbitals self-consistent in the dielectric-dependent hybrid DD-RSH-CAM. Here its share of exact exchange falls from 100% at short range to 4.8% at long range, and the rest is PBE's. The share is half way down when two electrons are 0.37 Å apart.", "The share at long range is the inverse of the electronic permittivity, which by perturbation theory in r²SCAN is 20.7.", "The 4f electrons of Nd are held in the core, so this is the gap between the other bands, and any 4f level inside it is missed. The hybrid's stated error wasn't measured on such crystals.", "The DFT code can't include spin–orbit coupling with that core."], "structure": {"cell": {"a": 5.156}, "sites": [["Nd", "4a", 0, 0, 0], ["N", "4b", 0.5, 0.5, 0.5]], "relaxed_in": "r²SCAN", "starting_structure": "a measured one from the Crystallography Open Database"}, "values": {"band_gap_by_DD-RSH-CAM_in_eV": 0.33, "excess_of_the_least_direct_gap_over_the_band_gap_by_DD-RSH-CAM_in_eV": 0.12, "electronic_permittivity_by_r²SCAN": 20.72, "inverse_range_of_the_screening_in_Å⁻¹": 1.3}, "notes_on_the_results": {"notes": ["The inverse range, μ = 1.30 Å⁻¹, is fitted to the screening, as calculated at 136 wavevectors in the random-phase approximation on r²SCAN's bands.", "Band gap in DD-RSH-CAM, without spin–orbit coupling: 0.33 eV, indirect, from Γ to X. The least direct gap is 0.44 eV, at X."]}, "run_times": {"this_calculation": ["r²SCAN DFPT permittivity and Born charges with their ground state (2 atoms, 10×10×10 k-mesh, 12×12×12 non-uniform k-mesh for the field's response in a reduced basis): 19 s on 4 vCPUs (AMD EPYC).", "RPA@r²SCAN dielectric matrix at one q-point with its ground state, unfinished (2 atoms, 16 k-points, 308 empty bands, 150 eV screening cutoff): 1 s on 4 vCPUs (AMD EPYC).", "RPA@r²SCAN dielectric matrix at one q-point with its ground state (2 atoms, 4×4×4 k-mesh, 308 empty bands, 150 eV screening cutoff): 1 s on 4 vCPUs (AMD EPYC).", "DD-RSH-CAM single point (2 atoms, 432 k-points): 6 s on 16 vCPUs (AMD EPYC).", "DD-RSH-CAM's screened stand-in single point with band energies, 2 runs (2 atoms, 432 k-points): 10 s (bands at 1 k-point) and 28 s (bands at 4 k-points) on 16 vCPUs (AMD EPYC).", "Together these used 13 vCPU-minutes."]}}